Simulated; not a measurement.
{"formula": "LaFeGe", "space_group": "P4/nmm", "property": "plasma frequency and Fermi velocity", "method": {"name": "r²SCAN", "program": "The DFT code and BoltzTraP2 26.3.1", "known_error": "In our tests on 28 metals, its plasma frequencies missed the measured ones by 13% in the median and were mostly too high, most of all in the magnets Fe and FeSn, at 1.7 and 2.6 times the measured."}, "notes": ["BoltzTraP2 interpolated the bands from 896 irreducible k-points. The sums over the Fermi surface are at 300 K, without spin–orbit coupling. The plasma frequency is Drude's, unscreened. All electrons are taken to have one mean free path λ, which isn't calculated. Correlations that make electrons heavier are left out.", "These are the figures of the magnetic order that is given, and can change much with that order.", "The remaining notes are on the crystal's structure and ground state.", "r²SCAN puts the magnetic metals Cr, Fe and Co too low in energy beside many of their compounds, so one that has been made can seem unstable, most of all where that element is among its competing phases.", "r²SCAN can give a metal moments that are too large, or that the real one lacks, and can choose the wrong order."], "caution": "The crystal's structure or ground state is in some doubt; see the notes after the results.", "values": {"plasma_frequency_eV": 1.81, "rms_fermi_velocity_1e5_m_per_s": 2.06, "resistivity_times_mean_free_path_1e-16_ohm_m2": 35.1, "lowest_plasma_frequency_eV": 1.62, "highest_plasma_frequency_eV": 2.14, "resistivity_times_mean_free_path_along_best_axis_1e-16_ohm_m2": 26.9, "resistivity_times_mean_free_path_along_worst_axis_1e-16_ohm_m2": 41.4}, "structure": {"origin_choice": 2, "cell": {"a": 4.291, "c": 7.02}, "sites": [["La", "2c", 0.25, 0.25, 0.3195], ["Fe", "2a", 0.75, 0.25, 0], ["Ge", "2c", 0.25, 0.25, 0.8115]], "relaxed_in": "r²SCAN", "starting_structure": "a calculated one from the Alexandria database"}, "ground_state": {"method": "r²SCAN", "program": "dft", "energy_above_hull_meV_per_atom": 147, "magnetic_order": "antiferromagnetic"}, "notes_on_the_results": {"notes": ["The plasma frequency is 1.62 eV in the ab plane and 2.14 along c, with a root mean square of 1.81. On their own k-mesh, these sums have 0.64 states per eV and atom at the Fermi level.", "The resistivity times λ is 41.4 × 10⁻¹⁶ Ω m² in the ab plane and 26.9 along c, with a harmonic mean of 35.1.", "The remaining notes are on the crystal's structure and ground state.", "In its magnetic order, a distortion strains the crystal by up to 0.7%, which is averaged out in the structure that is given."]}, "run_times": {"this_property": ["r²SCAN single point with band energies, 8 runs (12 atoms, 400 k-points, spin-polarised): from 19 s (bands at 63 k-points) to 73 s (bands at 320 k-points) on 16 vCPUs (AMD EPYC), summing to 6.6 min.", "BoltzTraP2, band interpolation and Boltzmann transport, 4 runs (12 atoms): from 4 s (18 bands, 63 irreducible k-points) to 8 s (16 bands, 896 irreducible k-points) on 4 vCPUs (Intel Xeon), summing to 20 s.", "Together these used 1.8 vCPU-hours."]}}